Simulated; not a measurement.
{"formula": "Na4EuGe2Te6", "space_group": "C2", "property": "electric field gradients and quadrupole couplings", "method": {"name": "r²SCAN+rVV10", "program": "dft", "known_error": "In our tests on 74 crystals, none a known magnet or with a U, 83 quadrupole couplings lay typically 10% from the measured ones, but small ones can be far off, and in four salts with nearly degenerate d orbitals Fe's Mössbauer splittings were mostly 1.6 to 3 times too large."}, "notes": ["The gradients are for atoms at rest. Vzz is the tensor's principal value of largest size. A coupling is the size of eQVzz/h, for the isotope's tabulated quadrupole moment Q (Stone, IAEA, INDC(NDS)-0833, 2021). A site's number counts its element's sites in the structure's order.", "Spin–orbit coupling is left out, which can move the gradients at and beside Eu and Te. In our tests it moved some heavy elements' by next to nothing, and Bi's in Bi₂Se₃ by over half.", "We haven't compared a gradient at Eu with measurement, so the known error doesn't cover it.", "The gradients are those of the magnetic state, whose order, uneven filling of the orbitals or slight distortion can give a site a gradient or an asymmetry that the structure's symmetry forbids. Where it makes a site's atoms differ, the largest is given. An NQR line leaves out the hyperfine field of that order, which would split it.", "The remaining notes are on the crystal's structure and ground state.", "r²SCAN can make the volume of a compound of divalent Eu 5% too small.", "r²SCAN puts europium's filled 4f states too high, so the real gap may be much wider than r²SCAN's.", "The ground state's band edges weren't searched for again with spin–orbit coupling, so its gap with that may be too wide. The ground state's two gaps alone don't show whether spin–orbit coupling has inverted the bands.", "With spin–orbit coupling a gap in r²SCAN+rVV10 is usually too narrow, unless the bands are inverted, so it needn't be nearer the real one than the gap without.", "r²SCAN+rVV10 can choose the wrong magnetic order, or give one to a crystal that really has none."], "structure": {"cell": {"a": 7.644, "b": 13.23, "c": 8.425, "beta": 107.56}, "sites": [["Na", "2a", 0, -0.0014, 0], ["Na", "2a", 0, 0.3334, 0], ["Na", "2a", 0, 0.6676, 0], ["Na", "2b", 0, 0.5, 0.5], ["Eu", "2b", 0, 0.8332, 0.5], ["Ge", "4c", 0.0503, 0.1664, 0.6527], ["Te", "4c", 0.2411, 0.1662, 0.2521], ["Te", "4c", 0.2433, 0.3284, 0.7477], ["Te", "4c", 0.2445, 0.0049, 0.7489]], "relaxed_in": "r²SCAN+rVV10", "starting_structure": "a guess, made by putting other elements into another crystal's structure, and relaxing or resizing it with learned potentials"}, "values": {"sites": {"Na1": {"Vzz_1e21_V_per_m2": -0.46, "asymmetry": 0.16, "Vzz_axis": "towards a neighbouring Te", "isotope": "23Na", "quadrupole_coupling_size_MHz": 1.15, "highest_NQR_line_MHz": 0.579}, "Na2": {"Vzz_1e21_V_per_m2": -0.29, "asymmetry": 0.41, "Vzz_axis": "towards a neighbouring Te", "isotope": "23Na", "quadrupole_coupling_size_MHz": 0.734, "highest_NQR_line_MHz": 0.377}, "Na3": {"Vzz_1e21_V_per_m2": 0.7, "asymmetry": 0.09, "Vzz_axis": "towards a neighbouring Te", "isotope": "23Na", "quadrupole_coupling_size_MHz": 1.75, "highest_NQR_line_MHz": 0.875}, "Na4": {"Vzz_1e21_V_per_m2": -0.081, "asymmetry": 0.39, "Vzz_axis": "at 48° to its shortest bond (to Te)", "isotope": "23Na", "quadrupole_coupling_size_MHz": 0.205, "highest_NQR_line_MHz": 0.105}, "Eu": {"Vzz_1e21_V_per_m2": -2.18, "asymmetry": 0.01, "isotope": "151Eu", "quadrupole_coupling_size_MHz": 47.7, "highest_NQR_line_MHz": 14.3}, "Ge": {"Vzz_1e21_V_per_m2": -4.47, "asymmetry": 0.05, "isotope": "73Ge", "quadrupole_coupling_size_MHz": 21.2, "highest_NQR_line_MHz": 3.53}, "Te1": {"Vzz_1e21_V_per_m2": 51.9, "asymmetry": 0.08}, "Te2": {"Vzz_1e21_V_per_m2": 51.6, "asymmetry": 0.08}, "Te3": {"Vzz_1e21_V_per_m2": 51.6, "asymmetry": 0.08}}}, "ground_state": {"method": "r²SCAN+rVV10", "program": "dft", "energy_above_hull_meV_per_atom": 0, "magnetic_order": "antiferromagnetic"}, "notes_on_the_results": {"notes": ["The remaining notes are on the crystal's structure and ground state.", "The spins lie 7.6 Å or more apart and hardly couple, so they would be paramagnetic at all but the lowest temperatures."]}, "run_times": {"this_property": ["r²SCAN+rVV10 single point with electric field gradients (26 atoms, 48 k-points, spin-polarised): 95 s on 16 vCPUs (AMD EPYC)."]}}